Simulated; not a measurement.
{"formula": "GdNi4B", "space_group": "P6/mmm", "property": "magnetic ground state among collinear orders", "method": {"name": "r²SCAN", "program": "dft", "known_error": "On compounds whose moments are Gd's in our tests, it told rightly whether a magnet has a net moment or is an antiferromagnet in 74 of 88, and gave a net moment to 14 of the 68 antiferromagnets. Its competing phases and elements may have used one too. Put on one zero, their energies agreed within 0.13 meV per atom in nine of ten, but about one magnetic run in fifty ended in another state."}, "notes": ["The moments are spins alone, and a site's is that within a sphere whose radius is about 0.4 of its atom's shortest bond.", "A label such as Gd1 counts that element's sites, in the structure's order.", "The polarisation is averaged over about 0.1 eV.", "In our tests r²SCAN made most magnetic metals' net moments too large, a few by over half. A weak moment can be several times too large, and even a large one may not be real."], "caution": "Some of these results are doubtful; see the notes after them.", "values": {"magnetic_order": "ferromagnetic", "kind_of_order_is_decided_in_this_method": true, "net_moment_μB_per_formula_unit": 7.04, "magnetisation_T": 1.11, "site_moments_μB": {"Gd1": 7.05, "Gd2": 7.04, "Ni1": -0.11, "Ni2": -0.04}, "spin_polarisation_at_fermi_level_percent": 8, "list_of_orders": [{"order": "parallel spins", "energy_meV_per_magnetic_atom": 0}, {"order": "spins opposed in half of the Gd1–Gd2 pairs at 3.44 Å and none of the Gd1–Gd1 pairs at 4.97 Å", "energy_meV_per_magnetic_atom": 6.8}, {"order": "spins opposed in none of the Gd1–Gd2 pairs at 3.44 Å and 2/3 of the Gd1–Gd1 pairs at 4.97 Å", "energy_meV_per_magnetic_atom": 8.9}, {"order": "spins opposed in all of the Gd1–Gd2 pairs at 3.44 Å and 2/3 of the Gd1–Gd1 pairs at 4.97 Å", "energy_meV_per_magnetic_atom": 15.1}]}, "measured": ["The measured magnetic order of its Gd atoms is ferromagnetic, by magnetic and specific-heat measurements, at low temperature (Hong et al., Journal of Applied Physics, 1993).", "A real order can be non-collinear, or repeat over a longer distance than any of the few arrangements that are calculated.", "Measured: saturation moment per atom 1.23 μB.", "Measured: saturation moment per atom 1.17 μB.", "Measured: saturation moment per atom 1.07 μB."], "structure": {"cell": {"a": 4.966, "c": 6.889}, "sites": [["Gd", "1a", 0, 0, 0], ["Gd", "1b", 0, 0, 0.5], ["Ni", "2c", "1/3", "2/3", 0], ["Ni", "6i", 0.5, 0, 0.2922], ["B", "2d", "1/3", "2/3", 0.5]], "relaxed_in": "r²SCAN", "starting_structure": "a calculated one from the Materials Project"}, "ground_state": {"method": "r²SCAN", "program": "dft", "energy_above_hull_meV_per_atom": 0}, "notes_on_the_results": {"notes": ["By their coarse meshes of k-points, the list's energies can be several meV off.", "This is the lowest state found from seven collinear starts. The list's distances and energies, per Gd, are from rougher runs with fewer k-points, on the structure relaxed from parallel spins. With the full k-points, and relaxed only where that promised a gain, the best other state of short period lies 6.6 meV per Gd higher. An order that turns over less often, as with two layers up and two down, lies closer to parallel spins, at +4.7 meV per Gd with the full k-points, but isn't counted as the best other state. The list leaves out further states, from +10.1 up."]}}